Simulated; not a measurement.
{"formula": "LiBNH5", "space_group": "Pbca", "property": "spin–orbit splittings at the band edges", "method": {"name": "r²SCAN with spin–orbit coupling", "program": "dft", "known_error": "In our tests on 11 semiconductors with no atom heavier than tellurium, r²SCAN's split-off energies were typically 5% under the measured ones (in Carrier and Wei, arXiv:cond-mat/0403409), while its gaps are usually too narrow, and its spin splittings have had only one test against measurement (Sakano et al., arXiv:1205.3005)."}, "notes": ["The bands, and so the gap, were made self-consistent with spin–orbit coupling, with no atom moved.", "The crystal has an inversion, which with time reversal keeps every level twofold, so no band's spins are split.", "Coordinates of k are in the reciprocal axes of the conventional cell.", "The remaining notes are on the crystal's structure and ground state.", "The gap in r²SCAN+rVV10 is typically 20 to 30% too narrow, by our tests."], "values": {"r²SCAN_gap_without_the_coupling_eV": 4.75, "r²SCAN_gap_with_the_coupling_eV": 4.75, "valence_top_at": "near k = (0.46, 0.08, 0)", "conduction_bottom_at": "Γ", "valence_spin_splitting_meV": 0, "valence_spin_splitting_coefficient_α_eV_Å": 0, "conduction_spin_splitting_meV": 0, "conduction_spin_splitting_coefficient_α_eV_Å": 0}, "structure": {"cell": {"a": 5.075, "b": 6.856, "c": 13.385}, "sites": [["Li", "8c", 0.0732, 0.0516, 0.1745], ["B", "8c", 0.0441, 0.5986, 0.8503], ["N", "8c", 0.2056, 0.0667, 0.913], ["H", "8c", 0.0412, 0.561, 0.1778], ["H", "8c", 0.0977, 0.6927, 0.7749], ["H", "8c", 0.1295, 0.1962, 0.936], ["H", "8c", 0.141, 0.1832, 0.6072], ["H", "8c", 0.2576, 0.0079, 0.4771]], "relaxed_in": "r²SCAN+rVV10", "starting_structure": "a calculated one from the Materials Project"}, "ground_state": {"method": "r²SCAN+rVV10", "program": "dft", "energy_above_hull_meV_per_atom": 35, "magnetic_order": "none"}, "notes_on_the_results": {"notes": ["Without the coupling, neither edge is a threefold level that lies clear of the other bands, so no split-off energy is given."]}, "run_times": {"this_property": ["r²SCAN single point (64 atoms, 24 k-points): 17 s on 4 vCPUs (AMD EPYC).", "r²SCAN single point (64 atoms, 80 k-points): 8 s on 16 vCPUs (AMD EPYC).", "r²SCAN single point with band energies, 2 runs (64 atoms, 24 k-points): 9 s (bands at 30 k-points) and 18 s (bands at 69 k-points) on 16 vCPUs (AMD EPYC).", "r²SCAN+SOC single point with band energies (64 atoms, 24 k-points, with a search for the band edges over many further k-points): 20 s on 16 vCPUs (AMD EPYC).", "Together these used 16 vCPU-minutes."]}}